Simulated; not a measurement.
{"material": "amorphous Ti₉₀Bi₁₀ oxide", "nominal_atomic_percent": {"Bi": 3.39, "O": 66.1, "Ti": 30.51}, "how_its_cells_were_made": "The learned potential PET-MAD-S 1.6 cooled 6 melts of about 100 atoms (starting temperature 2700 to 3500 K) at 60 to 77 K/ps, with its pressure corrected to DFT's, to 45% of their starting temperature, and then to 300 K in a few ps. VASP, in r²SCAN+rVV10 without spin, then relaxed each glass's atoms and volume at 0 K. Springs kept the hot anions from pairing. So fast a quench leaves more disorder than a real glass has, and the composition may really crystallise or unmix.", "cell": "Number 1 of 6. One cell's values scatter about the glass's.", "atoms_in_the_cell": {"Bi": 4, "O": 66, "Ti": 30}, "structure": {"method": "A learned potential's quench, last relaxed in r²SCAN+rVV10 by our DFT code.", "cubic_cell_side_angstrom": 10.55, "positions_angstrom": {"Bi": [[5.79, 7.55, 7.92], [0.12, 8.85, 2.79], [0.99, 3.15, 2.36], [8.7, 5.65, 1.41]], "O": [[7.38, 8.71, 5.66], [5.43, 5.27, 3.93], [9.66, 2.09, 8.38], [9.88, 9.55, 4.66], [5.92, 1.64, 0.63], [6.99, 1.94, 8.49], [0.53, 5.22, 6.2], [2.0, 9.23, 3.92], [10.48, 4.46, 8.91], [4.86, 2.69, 2.91], [7.28, 1.85, 3.13], [3.17, 9.79, 7.2], [5.73, 10.4, 3.27], [8.44, 8.54, 8.13], [1.1, 2.64, 7.13], [3.77, 7.2, 2.69], [10.23, 9.69, 10.03], [10.15, 4.47, 3.59], [2.93, 4.14, 6.89], [6.9, 6.14, 9.01], [7.02, 2.75, 5.4], [3.99, 6.37, 7.79], [0.61, 2.05, 0.17], [6.36, 7.82, 3.53], [1.43, 0.36, 8.73], [9.45, 2.83, 5.75], [6.95, 7.28, 1.28], [0.14, 0.31, 1.89], [8.95, 0.44, 6.76], [3.01, 4.42, 2.08], [9.72, 2.13, 3.21], [2.12, 7.72, 6.18], [2.24, 3.29, 4.41], [8.22, 3.99, 7.55], [8.94, 6.83, 3.41], [8.05, 3.99, 10.35], [3.05, 8.77, 9.41], [5.6, 4.17, 7.41], [6.29, 6.44, 6.15], [4.6, 6.65, 0.36], [5.51, 4.76, 1.52], [3.75, 1.01, 4.9], [2.98, 0.72, 0.01], [2.66, 4.38, 9.58], [5.32, 10.47, 9.07], [4.21, 8.67, 5.07], [4.88, 9.05, 1.15], [9.92, 6.97, 10.28], [9.3, 7.16, 5.83], [8.23, 9.8, 2.44], [5.13, 4.0, 9.81], [1.41, 6.76, 8.37], [1.1, 6.83, 3.74], [2.18, 6.45, 0.47], [0.03, 4.47, 0.81], [8.56, 1.55, 0.41], [1.46, 0.8, 5.83], [4.64, 3.23, 5.26], [3.69, 1.91, 7.87], [1.87, 9.17, 1.18], [6.11, 0.39, 5.73], [7.4, 9.58, 10.54], [0.31, 9.35, 7.2], [7.91, 5.02, 4.97], [7.73, 4.09, 2.52], [3.19, 5.77, 4.98]], "Ti": [[3.55, 0.26, 8.91], [2.78, 10.11, 5.35], [3.74, 5.02, 0.41], [1.16, 0.18, 0.19], [10.33, 6.0, 4.59], [8.51, 3.26, 4.09], [5.68, 1.58, 4.43], [6.14, 4.59, 5.66], [8.03, 2.07, 6.98], [6.59, 9.08, 1.75], [7.69, 6.97, 4.85], [2.53, 5.96, 6.85], [8.9, 8.56, 9.79], [0.82, 5.85, 9.93], [5.87, 9.36, 4.71], [2.87, 7.46, 4.25], [5.47, 6.5, 2.21], [0.3, 0.87, 7.39], [6.27, 3.02, 1.82], [10.25, 3.89, 7.13], [3.29, 8.17, 0.6], [6.73, 0.74, 9.89], [9.76, 3.0, 10.05], [3.84, 4.21, 3.78], [3.97, 3.65, 8.38], [8.87, 0.91, 2.07], [9.21, 9.1, 6.22], [1.83, 8.58, 7.85], [6.91, 4.37, 8.91], [2.68, 2.43, 5.94]]}}, "density": {"method": "The volume that VASP's r²SCAN+rVV10 gave after the learned potential's quench.", "known_error": "It was 4% from the measured density (root mean square) in 45 oxide glasses and dense films.", "g_per_cm3": 4.71}, "thermal_conductivity": {"method": "Calculated by the harmonic theory of Allen and Feldman, in r²SCAN+rVV10 without spin, by our plane-wave PAW DFT code. That relaxed the cell's atoms again at its volume, to 0.003 eV/Å, and found its force constants by perturbation theory, at 500 eV and Γ. They were interpolated to 4×4×4 wavevectors, with the long-ranged forces of the Born charges. A mode's diffusivity sums its couplings to the others by the heat flux, and we gave that sum's delta function a Gaussian's standard deviation of 1.2 meV, which is four spacings of the lower half of the modes. The modes have Bose–Einstein statistics, and the structure is frozen at every temperature. Anharmonicity, the long free paths of sound waves, any electrons' heat and a film's interfaces are left out.", "known_error": "It usually reads low, and it failed its check on films. For about 55 bulk oxide glasses at room temperature, it gave a median 0.8 of the measured value, and 0.65 to 1.1 for eight in ten. About a quarter of those were measured as diffusivities, which we multiplied by our own heat capacities. For 19 oxide and nitride films the median was 0.8 too, but that range was 0.5 to 1.6, and it predicted the changes between one laboratory's films no better than assuming none. In–Zn and In–Ga–Zn oxides read 0.45 to 0.75, and no oxide of Hf or Zr could be checked. Other temperatures are nearly unchecked, and the cold values can be much lower still, as Si₃N₄'s was at 100 K.", "at_300_k_w_per_m_k": 1.09, "along_x_y_and_z_at_300_k_w_per_m_k": [1.1, 1.16, 1.01], "by_temperature_w_per_m_k": {"100 K": 0.459, "150 K": 0.696, "200 K": 0.872, "250 K": 0.998, "300 K": 1.09, "400 K": 1.2, "500 K": 1.27, "600 K": 1.3}}, "dielectric_response": {"method": "Perturbation theory in r²SCAN+rVV10 by our DFT code, on a shifted 2×2×2 mesh, with the ions' part from the harmonic modes at Γ. One soft mode can dominate that part in a cell.", "known_error": "These weren't themselves checked against measurements. In 356 oxide cells both constants were a median 2% above those of a method in VASP, whose static constant erred by about 25% against measured oxides. That one was 1.6 to 1.8 times too high for five of nine films with much La or Zr, and only 0.4 to 0.6 of the four highest measured constants, those of Nb₂O₅, SrTa₂O₆, LaLuO₃ and a bismuth borate.", "electronic_dielectric_constant": 5.75, "static_dielectric_constant": 31.8, "mean_born_charges_e": {"Bi": 4.86, "O": -2.69, "Ti": 5.28}}, "run_times": ["r²SCAN+rVV10 relaxation, perturbation theory with a field and Allen–Feldman sums in our DFT code (100 atoms): 507 s on 16 vCPUs (AMD EPYC)."]}